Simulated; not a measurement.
{"formula": "Cd4Te3Se", "space_group": "R3m", "property": "point defect", "of": {"defect": "F on Te's site", "site": ["Te", "3a", 0, 0, 0.9364]}, "method": {"name": "HSE06 supercell at one k-point, with the atoms held where r²SCAN+rVV10 left them after a search in PBEsol, and corrected for its size", "program": "VASP 6.6.1, with our DFT code for the band gap and the permittivities, and pydefect 0.10.1 for the correction", "known_error": "Twenty donors' levels were 0.13 eV from measured ones on average, but the eight deeper than 0.1 eV were 0.3 off and the worst 1.2."}, "notes": ["Only the nearest neighbours are listed, so longer bonds may be left out.", "A shallow level's depth isn't the hybrid's own, since the model takes its mass and permittivity from the study in r²SCAN.", "The remaining notes are on the crystal's structure and ground state.", "Without spin–orbit coupling, a narrow gap in r²SCAN+rVV10 of a compound of Sb, Te, Hg or Tl can be too wide as well as too narrow.", "With spin–orbit coupling a gap in r²SCAN+rVV10 is usually too narrow, so it needn't be nearer the real one than the gap without."], "values": {"host_band_gap_eV": 1.19, "stable_charges": [1, 0], "transition_levels": [{"charges": "+1/0", "above_valence_band_eV": 1.18, "below_conduction_band_eV": 0.01, "kind": "shallow donor"}]}, "structure": {"cell": {"a": 4.536, "c": 44.43}, "sites": [["Cd", "3a", 0, 0, 0], ["Cd", "3a", 0, 0, 0.2473], ["Cd", "3a", 0, 0, 0.4948], ["Cd", "3a", 0, 0, 0.7424], ["Te", "3a", 0, 0, 0.184], ["Te", "3a", 0, 0, 0.4315], ["Te", "3a", 0, 0, 0.9364], ["Se", "3a", 0, 0, 0.6829]], "relaxed_in": "r²SCAN+rVV10", "starting_structure": "a calculated one from the Alexandria database"}, "ground_state": {"method": "r²SCAN+rVV10", "program": "our DFT code", "energy_above_hull_meV_per_atom": 14, "magnetic_order": "none"}, "notes_on_the_results": {"notes": ["Charges from +1 to −1 were calculated, in a supercell of 56 atoms whose images lie 12.0 Å apart. There, at one mean-value k-point, away from Γ, VASP relaxed twelve defect structures with PBEsol, and then, with r²SCAN+rVV10, the best at each charge that the defect held. A relaxation stops, often at its first step in the second functional, once it is predicted to gain under 4 meV more in the first or 8 meV in the second, and that gain is counted. One that runs out of steps may have up to 50 meV left. The size correction (after Kumagai and Oba) uses a static permittivity of 10.5 to 10.6 by axis. Of three sites it is on the one that is lowest at a charge of +1, by 0.01 and 0.03 eV in PBEsol. Its other charges were started only there, and on another site its levels may differ.", "VASP then ran HSE06 on three of the defect's structures and on the perfect cell, with the atoms held. Those are the states that were stable in r²SCAN or might become so, and the hybrid hasn't tested any other charge. The valence-band top is the perfect cell's highest level, moved by r²SCAN's step from its k-point to the true top, and the gap of 1.2 eV is HSE06's by our DFT code. These values leave out spin–orbit coupling, which narrows the ground state's gap by 0.26 eV.", "As the Fermi level rises through the gap, the defect's charge goes from +1 to 0. (+1/0) is shallow: no deeper state of its electron was found, and a hydrogen-like model with a calculated band mass of 0.12 free-electron masses binds it by roughly 0.014 eV. No negative state was found to be stable in the gap (though the crossing (+1/−1) lies only 0.08 eV inside the conduction band).", "Counting from the valence-band top, the study from r²SCAN+rVV10's energies, in the same gap, has (+1/−1) at 1.06 eV.", "At a charge of +1, it has 3 Cd at 2.36 to 2.48 Å, where Te had 4 Cd at 2.81 Å (of which 1 Cd is now 4.08 Å away), and lies 0.7 Å off the site.", "The remaining notes are on the crystal's structure and ground state.", "Another structure of this formula, one from the Materials Project in space group Pmm2, lies 6 meV per atom below the crystal."]}, "run_times": {"this_property": ["Our DFT code, r²SCAN single point, 2 runs (8 atoms): 11 s (49 k-points) and 16 s (128 k-points) on 4 vCPUs (AMD EPYC).", "Our DFT code, r²SCAN single point with band energies, 3 runs (8 atoms, 100 k-points): from 12 s (bands at 3 k-points) to 24 s (bands at 59 k-points) on 4 vCPUs, summing to 59 s.", "Our DFT code, HSE06 single point (8 atoms, 100 k-points): 95 s on 16 vCPUs (AMD EPYC).", "Our DFT code, r²SCAN DFPT Γ-point phonons, permittivity and Born charges with their ground state (8 atoms, 100 k-points, 675-point k-mesh for the density and further k-points of its own for the field's response): 1.9 min on 16 vCPUs (AMD EPYC).", "pydefect, finite-size charge corrections, 13 runs: 2 to 3 s each on 4 vCPUs, summing to 33 s.", "Its runs, timed or not, include those on the perfect crystal, and the semilocal search for the defect's structures."]}}